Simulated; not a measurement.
{"material": "amorphous Zr₆₀Ta₂₃Ge₁₇ oxide", "nominal_atomic_percent": {"Ge": 5.46, "O": 67.9, "Ta": 7.38, "Zr": 19.26}, "how_its_cells_were_made": "The learned potential PET-MAD-S 1.6 cooled 6 melts of about 99 atoms (starting temperature 3300 to 4200 K) at 73 to 260 K/ps, with its pressure corrected to DFT's, to 45% of their starting temperature, and then to 300 K in a few ps. VASP, in r²SCAN+rVV10 without spin, then relaxed each glass's atoms and volume at 0 K. Springs kept the hot anions from pairing. So fast a quench leaves more disorder than a real glass has, and the composition may really crystallise or unmix.", "cell": "Number 5 of 6. One cell's values scatter about the glass's.", "atoms_in_the_cell": {"Ge": 6, "O": 65, "Ta": 6, "Zr": 19}, "structure": {"method": "A learned potential's quench, last relaxed in r²SCAN+rVV10 by our DFT code.", "cubic_cell_side_angstrom": 10.569, "positions_angstrom": {"Ge": [[8.69, 4.82, 6.01], [5.12, 1.71, 2.54], [6.9, 8.26, 3.13], [0.2, 0.47, 5.73], [9.86, 2.93, 3.66], [1.49, 9.15, 3.27]], "O": [[3.0, 8.84, 2.33], [9.49, 10.12, 6.68], [0.41, 9.65, 4.58], [0.38, 10.15, 9.0], [7.94, 10.11, 9.27], [6.13, 3.66, 4.61], [5.26, 1.64, 8.92], [3.87, 5.18, 4.19], [7.52, 4.85, 0.82], [4.0, 7.23, 0.7], [5.44, 5.75, 2.22], [6.77, 7.07, 9.98], [3.11, 7.54, 6.91], [5.54, 3.86, 9.9], [3.36, 5.04, 10.32], [5.27, 6.24, 6.19], [5.57, 9.44, 9.8], [5.28, 7.81, 3.98], [1.88, 5.28, 5.7], [7.62, 9.04, 4.53], [3.74, 10.11, 4.86], [0.48, 7.89, 2.48], [10.22, 7.19, 5.31], [3.53, 2.26, 3.13], [5.29, 1.39, 6.13], [10.1, 4.8, 7.07], [1.14, 0.06, 2.29], [8.65, 7.57, 7.98], [10.27, 1.51, 0.07], [4.69, 0.58, 1.33], [10.31, 4.37, 9.88], [2.88, 8.72, 9.4], [4.95, 3.85, 7.47], [4.81, 6.39, 8.74], [10.09, 5.27, 1.74], [2.52, 0.37, 10.46], [7.84, 6.64, 2.99], [5.91, 3.13, 1.94], [8.2, 2.36, 9.55], [8.39, 8.78, 1.95], [0.53, 3.68, 4.69], [9.27, 7.36, 0.04], [0.77, 2.87, 2.33], [4.04, 10.09, 7.4], [7.5, 1.15, 7.33], [9.38, 1.5, 4.68], [8.64, 2.86, 2.36], [7.71, 3.44, 6.5], [8.73, 4.31, 4.29], [2.67, 1.69, 7.94], [3.25, 3.17, 5.69], [5.98, 8.76, 1.68], [6.29, 8.66, 6.94], [1.63, 1.54, 5.25], [2.27, 4.4, 8.17], [2.25, 2.89, 0.18], [1.68, 10.22, 6.72], [2.43, 7.75, 4.4], [7.78, 6.3, 5.97], [0.9, 7.06, 7.81], [2.28, 5.33, 2.37], [1.15, 6.46, 10.17], [6.3, 1.04, 3.67], [10.49, 1.86, 7.19], [7.68, 5.04, 8.51]], "Ta": [[3.38, 0.93, 6.03], [2.16, 10.29, 8.59], [1.44, 7.0, 5.91], [4.82, 4.49, 5.69], [9.51, 7.07, 1.89], [1.27, 1.39, 1.01]], "Zr": [[6.75, 3.12, 8.36], [7.04, 4.53, 2.8], [4.54, 8.42, 5.83], [7.44, 8.77, 0.11], [1.25, 3.4, 6.75], [2.39, 3.75, 3.76], [5.45, 5.7, 0.15], [2.83, 6.69, 8.95], [7.14, 1.75, 5.3], [1.43, 4.78, 0.63], [5.98, 10.53, 8.16], [8.73, 8.33, 6.02], [9.96, 6.23, 8.89], [9.34, 0.81, 8.59], [3.71, 3.22, 9.19], [6.66, 6.67, 7.85], [8.92, 3.51, 0.45], [3.77, 6.85, 2.75], [4.08, 9.4, 0.63]]}}, "density": {"method": "The volume that VASP's r²SCAN+rVV10 gave after the learned potential's quench.", "known_error": "It was 4% from the measured density (root mean square) in 45 oxide glasses and dense films.", "g_per_cm3": 6.04}, "thermal_conductivity": {"method": "Calculated by the harmonic theory of Allen and Feldman, in r²SCAN+rVV10 without spin, by our plane-wave PAW DFT code. That relaxed the cell's atoms again at its volume, to 0.003 eV/Å, and found its force constants by perturbation theory, at 500 eV and Γ. They were interpolated to 4×4×4 wavevectors, with the long-ranged forces of the Born charges. A mode's diffusivity sums its couplings to the others by the heat flux, and we gave that sum's delta function a Gaussian's standard deviation of 1.2 meV, which is four spacings of the lower half of the modes. The modes have Bose–Einstein statistics, and the structure is frozen at every temperature. Anharmonicity, the long free paths of sound waves, any electrons' heat and a film's interfaces are left out.", "known_error": "It usually reads low, and it failed its check on films. For about 55 bulk oxide glasses at room temperature, it gave a median 0.8 of the measured value, and 0.65 to 1.1 for eight in ten. About a quarter of those were measured as diffusivities, which we multiplied by our own heat capacities. For 19 oxide and nitride films the median was 0.8 too, but that range was 0.5 to 1.6, and it predicted the changes between one laboratory's films no better than assuming none. In–Zn and In–Ga–Zn oxides read 0.45 to 0.75, and no oxide of Hf or Zr could be checked. Other temperatures are nearly unchecked, and the cold values can be much lower still, as Si₃N₄'s was at 100 K.", "at_300_k_w_per_m_k": 0.965, "along_x_y_and_z_at_300_k_w_per_m_k": [1.02, 0.915, 0.958], "by_temperature_w_per_m_k": {"100 K": 0.453, "150 K": 0.648, "200 K": 0.79, "250 K": 0.891, "300 K": 0.965, "400 K": 1.06, "500 K": 1.11, "600 K": 1.14}}, "dielectric_response": {"method": "Perturbation theory in r²SCAN+rVV10 by our DFT code, on a shifted 2×2×2 mesh, with the ions' part from the harmonic modes at Γ. One soft mode can dominate that part in a cell.", "known_error": "These weren't themselves checked against measurements. In 356 oxide cells both constants were a median 2% above those of a method in VASP, whose static constant erred by about 25% against measured oxides. That one was 1.6 to 1.8 times too high for five of nine films with much La or Zr, and only 0.4 to 0.6 of the four highest measured constants, those of Nb₂O₅, SrTa₂O₆, LaLuO₃ and a bismuth borate.", "electronic_dielectric_constant": 4.47, "static_dielectric_constant": 19.6, "mean_born_charges_e": {"Ge": 4.18, "O": -2.42, "Ta": 5.47, "Zr": 5.23}}, "notes_on_the_results": {"remarks": ["1 of the 6 melts showed Bragg peaks at first, and ended amorphous only when cooled again, faster."]}, "run_times": ["r²SCAN+rVV10 relaxation, perturbation theory with a field and Allen–Feldman sums in our DFT code (96 atoms): 532 s on 16 vCPUs (AMD EPYC)."]}